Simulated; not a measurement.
{"formula": "SrGeO3", "space_group": "P2_1/c", "property": "band gap", "method": {"name": "HSE06, without phonons or spin–orbit coupling, but for the values that name the coupling", "program": "dft", "known_error": "In our tests on crystals other than halides to which it gave 4 to 6 eV, HSE06 missed 14 measured band gaps by 0.4 eV on average, nearly always too narrow, and 28 edges of absorption by as much, either way."}, "notes": ["HSE06's band edges were sought on its k-mesh, at points where the ground state's bands lie at or near their edges, and where its own levels pointed to a narrower gap. So a place that symmetry doesn't fix is usually taken from those bands, and is only rough.", "Coordinates of k are in the reciprocal axes of the conventional cell."], "caution": "The crystal's structure or ground state is in some doubt; see the notes after the results.", "values": {"band_gap_eV": 5.22, "gap_type": "indirect", "valence_top_at": "near k = (0.45, 0, −0.55)", "conduction_bottom_at": "Γ", "least_direct_gap_eV": 5.27, "least_direct_gap_at": "Γ", "band_gap_with_spin_orbit_eV": 5.22}, "measured": ["Measured on SrGeO3 (cubic perovskite, Pm-3m): band gap 2.7 eV.", "Measured on SrGeO3 (cubic perovskite, Pm-3m): band gap 2.8 eV.", "Measured on SrGeO3 (cubic perovskite, Pm-3m): smallest direct gap 3.5 eV."], "structure": {"cell": {"a": 6.873, "b": 5.049, "c": 10.247, "beta": 117.75}, "sites": [["Sr", "4e", 0.2163, 0.2378, 0.137], ["Ge", "4e", 0.4096, 0.7502, 0.498], ["O", "4e", 0.1763, 0.7419, 0.0245], ["O", "4e", 0.3402, 0.0646, 0.8846], ["O", "4e", 0.4525, 0.5509, 0.8683]], "relaxed_in": "r²SCAN", "starting_structure": "a calculated one from the Alexandria database"}, "ground_state": {"method": "r²SCAN", "program": "dft", "energy_above_hull_meV_per_atom": 79, "band_gap_eV": 4.1, "magnetic_order": "none"}, "notes_on_the_results": {"notes": ["Spin–orbit coupling doesn't change the gap in r²SCAN on this structure, and so is taken not to change HSE06's.", "The remaining notes are on the crystal's structure and ground state.", "The crystal lies 79 meV per atom above another structure of this formula, a measured one (COD 1530475) in space group P-1."]}, "run_times": {"this_property": ["HSE06 single point with band energies (20 atoms, 18 k-points, bands at 7 k-points): 16 s on 16 vCPUs (AMD EPYC).", "r²SCAN+SOC single point with band energies (20 atoms, 36 k-points, with a search for the band edges over many further k-points): 20 s on 16 vCPUs (AMD EPYC).", "Together these used 9.6 vCPU-minutes.", "Of these, the runs added for a study of the band edges with spin–orbit coupling (methods run: r²SCAN+SOC) used 5.3 vCPU-minutes.", "A calculation may also rest on runs that weren't added for it."]}}